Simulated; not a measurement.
{"formula": "SnS", "space_group": "P-1", "property": "spin–orbit splittings at the band edges", "method": {"name": "r²SCAN with spin–orbit coupling", "program": "dft", "known_error": "In our tests on 11 semiconductors with no atom heavier than tellurium, r²SCAN's split-off energies were typically 5% under the measured ones (in Carrier and Wei, arXiv:cond-mat/0403409), while its gaps are usually too narrow, and its spin splittings have had only one test against measurement (Sakano et al., arXiv:1205.3005)."}, "notes": ["The bands, and so the gap, were made self-consistent with spin–orbit coupling, with no atom moved.", "The crystal has an inversion, which with time reversal keeps every level twofold, so no band's spins are split.", "Coordinates of k are in the reciprocal axes of the conventional cell."], "caution": "The crystal's structure or ground state is in some doubt; see the notes after the results.", "structure": {"cell": {"a": 5.819, "b": 5.918, "c": 6.058, "alpha": 77.24, "beta": 77.13, "gamma": 89.79}, "sites": [["Sn", "2i", 0.2207, 0.4695, 0.2477], ["Sn", "2i", 0.2765, 0.0718, 0.7425], ["S", "2i", 0.2009, 0.9203, 0.1925], ["S", "2i", 0.3005, 0.5074, 0.804]], "relaxed_in": "r²SCAN+rVV10", "starting_structure": "a calculated one from the Alexandria database"}, "values": {"r²SCAN_gap_without_the_coupling_eV": 0.77, "r²SCAN_gap_with_the_coupling_eV": 0.75, "valence_top_at": "near k = (0.42, 0.42, 0.65)", "conduction_bottom_at": "zone-boundary point k = (0, 0, 0.5)", "valence_spin_splitting_meV": 0, "valence_spin_splitting_coefficient_α_eV_Å": 0, "conduction_spin_splitting_meV": 0, "conduction_spin_splitting_coefficient_α_eV_Å": 0}, "measured": ["Measured on SnS (α, herzenbergite): band gap 1.1 eV (bulk).", "Measured on SnS (orthorhombic, Pnma): band gap 1.07 eV (ceramic).", "Measured on SnS (orthorhombic, Pnma): band gap 1.08 eV (single crystal, 300 K, indirect, optical absorption)."], "ground_state": {"method": "r²SCAN+rVV10", "program": "dft", "energy_above_hull_meV_per_atom": 17, "magnetic_order": "none"}, "notes_on_the_results": {"notes": ["Without the coupling, neither edge is a threefold level that lies clear of the other bands, so no split-off energy is given.", "The remaining notes are on the crystal's structure and ground state.", "The crystal lies 17 meV per atom above another structure of this formula, a measured one (COD 8104281) in space group Pnma.", "At its size, the gap in r²SCAN+rVV10 is typically 20 to 40% too narrow, by our tests, and can be under half the real one."]}, "run_times": {"this_property": ["r²SCAN single point, 2 runs (8 atoms): 10 s (48 k-points) and 15 s (200 k-points) on 4 vCPUs (AMD EPYC).", "r²SCAN single point with band energies (8 atoms, 48 k-points, bands at 191 k-points): 9 s on 16 vCPUs (AMD EPYC).", "r²SCAN single point with band energies, 2 runs (8 atoms, 48 k-points): 11 s (bands at 30 k-points) and 14 s (bands at 75 k-points) on 4 vCPUs (AMD EPYC).", "r²SCAN+SOC single point with band energies (8 atoms, 48 k-points, with a search for the band edges over many further k-points): 17 s on 16 vCPUs (AMD EPYC).", "Together these used 10 vCPU-minutes."]}}